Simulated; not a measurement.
{"formula": "TlSi3As3", "space_group": "Pbam", "property": "relaxed structure and formation energy", "method": {"name": "r²SCAN+rVV10", "program": "our DFT code"}, "notes": ["A learned potential took the relaxation's first steps, and DFT finished it. No distortion of lower symmetry was looked for, except any that an order of spins or orbitals brings, so the crystal may be unstable against one.", "The values with spin–orbit coupling rest on a further run, with no atom moved. All the others leave it out. In our tests on six compounds, our DFT code and VASP differed by 0.01 eV per atom on average in the coupling's effect on the formation energy.", "The hull is built from a list of measured and predicted phases of these elements, in the same method. Most of those were relaxed by a learned potential and then loosely by DFT, which in a few left the potential's cell as it was.", "Without spin–orbit coupling, which lowers free atoms of Tl, Pb, Bi and Po, the cohesive energy is too high.", "A label such as Si1 counts that element's sites, in the structure's order.", "Our list of phases has no other structure of this formula, so none was compared.", "With spin–orbit coupling a gap in r²SCAN+rVV10 is usually too narrow, so it needn't be nearer the real one than the gap without."], "caution": "Some of these results are doubtful; see the notes after them.", "structure": {"cell": {"a": 10.05, "b": 18.68, "c": 3.653}, "sites": [["Tl", "4g", 0.182, 0.1979, 0], ["Si", "4g", 0.1121, 0.9847, 0], ["Si", "4g", 0.1755, 0.8643, 0], ["Si", "4h", 0.0925, 0.4626, 0.5], ["As", "4g", 0.085, 0.3815, 0], ["As", "4h", 0.1046, 0.7954, 0.5], ["As", "4h", 0.2192, 0.0422, 0.5]], "relaxed_in": "r²SCAN+rVV10", "before_relaxation": {"source": "a guess, made by putting other elements into another crystal's structure, and relaxing or resizing it with learned potentials", "space_group": "Pbam", "cell": {"a": 10.089, "b": 19.035, "c": 3.66}, "sites": [["Tl", "4g", 0.1815, 0.1996, 0], ["Si", "4g", 0.1118, 0.9849, 0], ["Si", "4g", 0.1776, 0.8667, 0], ["Si", "4h", 0.093, 0.4641, 0.5], ["As", "4g", 0.0854, 0.3845, 0], ["As", "4h", 0.108, 0.798, 0.5], ["As", "4h", 0.2196, 0.0417, 0.5]]}}, "values": {"formation_energy_eV_per_atom": -0.1, "energy_above_hull_meV_per_atom": 0, "cohesive_energy_eV_per_atom": 3.81, "band_gap_eV": 0.49, "gap_is_direct": false, "least_direct_gap_eV": 0.87, "density_g_per_cm3": 4.97, "volume_Å3_per_atom": 24.49, "magnetic_order": "none", "formation_energy_with_spin_orbit_eV_per_atom": -0.082, "band_gap_with_spin_orbit_eV": 0.24, "least_direct_gap_with_spin_orbit_eV": 0.83, "dimensions_of_bonding": 3, "is_polar": false, "nearest_neighbours_Å": {"Si–Si": 2.32, "Si–As": 2.34, "Tl–As": 3.35}, "neighbours": {"Tl": "7 As at 3.35 to 3.56 Å, 1 Si at 3.42 Å and 2 Tl at 3.65 Å", "Si1": "2 Si at 2.32 and 2.34 Å and 2 As at 2.38 Å", "Si2": "1 Si at 2.34 Å, 3 As (2 at 2.34 and 1 at 2.43 Å) and 1 Tl at 3.42 Å [SiAs₃, with angles of 102 and 112°]", "Si3": "1 Si at 2.33 Å and 3 As (2 at 2.37 and 1 at 2.41 Å) [SiAs₃, with angles of 101 and 115°]", "As1": "3 Si (2 at 2.37 and 1 at 2.43 Å) and 1 Tl at 3.56 Å", "As2": "2 Si at 2.34 Å (102° apart) and 4 Tl (2 at 3.35 and 2 at 3.41 Å)", "As3": "3 Si (2 at 2.38 and 1 at 2.41 Å) and 2 Tl at 3.46 Å"}, "lowest_mixture_of_other_formulas": [{"formula": "SiAs", "space_group": "Cmc2_1", "share_of_atoms": 0.857, "formation_energy_eV_per_atom": -0.113, "structure_is_by_analogy": true}, {"formula": "Tl", "share_of_atoms": 0.143}], "energy_above_that_mixture_meV_per_atom": -3}, "notes_on_the_results": {"notes": ["With a gap as narrow as this crystal's, r²SCAN+rVV10 can put the wrong valley lowest, as it does in Ge.", "Through its 7 As, Tl shares faces with 2 Tl and 1 Si, edges with 2 Tl and 2 Si, and corners with 4 Tl and 10 Si. Through its 2 As, Si1 shares an edge with 1 Tl, and corners with 2 Tl and 4 Si (Si–As–Si 94 to 100°). Through its 3 As, Si2 shares a face with 1 Tl, an edge with 1 Tl, and corners with 4 Tl and 4 Si (Si–As–Si 93 to 102°). Through its 3 As, Si3 shares corners with 4 Tl and 6 Si (Si–As–Si 93 to 101°).", "The formation energy is relative to hcp Tl, diamond Si and grey As.", "The relaxed crystal is itself among the listed phases, one built by analogy with a form of KSi₃As₃.", "No moments survive from a start with parallel spins.", "The band gap is indirect, from a point near k = (0.08, 0, 0) to a point near k = (0.09, 0, 0.5). The least direct gap lies at a point near k = (0, 0.17, 0). Here k is in the reciprocal axes of the conventional cell.", "Its band edges weren't searched for again with spin–orbit coupling, so its gap with that may be too wide.", "In r²SCAN+rVV10, a gap as narrow as this crystal's is often half the real one, or less."], "on_the_method": {"known_error": "On compounds with a large volume per atom in our tests, it missed measured formation enthalpies by 0.06 eV per atom and volumes by 1.7% on average. Its competing phases and elements may have used any of our builds. Put on one zero, their energies agreed within 0.13 meV per atom in nine of ten, but about one magnetic run in fifty ended in another state."}}, "run_times": {"relaxation_and_ground_state": ["The learned potential PET-MAD, first guess at the structure, which DFT may not use (28 atoms): 16 s on 4 vCPUs (AMD EPYC).", "Our DFT code, r²SCAN+rVV10 single point (28 atoms, 16 k-points, spin-polarised): 14 s on 16 vCPUs (Intel Xeon).", "Our DFT code, r²SCAN+rVV10 single point (28 atoms, 20 k-points): 44 s on 4 vCPUs (Intel Xeon).", "Our DFT code, r²SCAN+rVV10 relaxation, 2 runs (28 atoms): 28 s (72 k-points, 2 steps) and 45 s (36 k-points, 8 steps) on 16 vCPUs (Intel Xeon).", "Our DFT code, r²SCAN+rVV10 single point with band energies, 3 runs (28 atoms, 42 k-points): from 20 s (bands at 8 k-points) to 31 s (bands at 21 k-points) on 16 vCPUs (Intel Xeon), summing to 74 s.", "Our DFT code, r²SCAN+rVV10+SOC single point with band energies (28 atoms, 20 k-points, bands at 17 k-points): 82 s on 16 vCPUs (Intel Xeon).", "Together these used 69 vCPU-minutes."]}}